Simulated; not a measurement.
{"formula": "C", "space_group": "Fd-3m", "property": "a dopant's or impurity's charge states, levels and formation energy", "of": {"defect": "interstitial Zn"}, "series": ["Guests between the atoms in C (Fd-3m)", "Zn between the atoms in different crystals"], "results": {"r²SCAN": {"method": {"name": "r²SCAN supercell at one k-point, searched from several starting structures in PBEsol, with more supplied afterwards, corrected for its size, and set against HSE06's band edges, with the energies of the states that are stable or nearly so from a larger supercell of 280 atoms", "program": "VASP 6.6.1 for the supercells and the alignment of the band edges, and our DFT code for the host's permittivities, gap in HSE06 and competing phases, with our own scripts for the search, the relaxations and the size correction", "known_error": "As it's run here, against 10 measured levels of interstitials (all in Si or Ge), this method was 0.08 eV off on average, or 7% of the gap (18% at worst), where guessing mid-gap is 27% off. Any that it didn't find in the gap (2) count as at its edge. That passed our mark. The tests of the method as it's run here weren't blind: the calculation, and our rules for which values count, were refined after results on those cases had been seen, though nothing was fitted to them. Formation energies were checked only for 8 interstitial 3d metals in Si, and were 0.43 eV (16%) from measured ones on average, and mostly too low.", "formation_energies": "They are VASP's, all lowered by 0.14 eV, which is our DFT code's difference from it on single points at a charge of −1, each with its own elements. That is because VASP's PAW files here are lighter. At a charge of +2 the shifted energy still lies about 0.17 eV above our DFT code's."}, "values": {"host_band_gap_in_HSE06_eV": 5.3, "stable_charges": [2, 1, 0, -1, -2], "transition_levels": [{"charges": "+2/+1", "above_valence_band_eV": 1.28, "below_conduction_band_eV": 4.02}, {"charges": "+1/0", "above_valence_band_eV": 1.43, "below_conduction_band_eV": 3.87}, {"charges": "0/-1", "above_valence_band_eV": 1.81, "below_conduction_band_eV": 3.49}, {"charges": "-1/-2", "above_valence_band_eV": 4.58, "below_conduction_band_eV": 0.71}], "formation_energy_with_fermi_level_at_valence_band_top_eV": {"+2": 15.9, "+1": 17.17, "0": 18.6, "-1": 20.41, "-2": 24.99}, "formation_energy_with_fermi_level_in_mid_gap_eV": 17.76, "growth_for_these_energies": {"favours_the_defect": "most", "chemical_potentials_from_elements_at_0_K_eV": {"Zn": 0.0}, "in_equilibrium_with": ["elemental Zn"]}, "unpaired_electrons": {"+2": 0, "+1": 1, "0": 0, "-1": 1, "-2": 2}}, "bader_charges": {"method": "Bader's partition of r²SCAN's density in our DFT code, on VASP's structures and spins, in units of e. They are usually much smaller than formal charges.", "by_the_cell's_charge": {"+2": {"guest": 1.27, "nearest_neighbours": [{"element": "C", "count": 10, "mean_charge": -0.18, "in_the_perfect_crystal": 0.0}]}, "+1": {"guest": 0.91, "nearest_neighbours": [{"element": "C", "count": 5, "mean_charge": -0.19, "in_the_perfect_crystal": 0.0}]}, "0": {"guest": 0.89, "nearest_neighbours": [{"element": "C", "count": 5, "mean_charge": -0.24, "in_the_perfect_crystal": 0.0}]}, "−1": {"guest": 0.87, "nearest_neighbours": [{"element": "C", "count": 5, "mean_charge": -0.21, "in_the_perfect_crystal": 0.0}]}, "−2": {"guest": 0.85, "nearest_neighbours": [{"element": "C", "count": 4, "mean_charge": -0.23, "in_the_perfect_crystal": 0.0}]}}}, "second_code": {"method": "Our DFT code repeated the stable states in r²SCAN as single points on VASP's structures and spins, with its own PAW files and its own energies of the elements. It then searched each for a lower electronic state, with the spin free and the atoms held. The structures, the band edges, any change in a larger supercell and any hydrogen-like estimate are taken from the first calculation, so those aren't checked.", "levels_above_valence_band": {"(+2/+1)": {"VASP_eV": 1.28, "dft_eV": 1.41, "difference_as_percent_of_the_gap": 2.5}, "(+1/0)": {"VASP_eV": 1.43, "dft_eV": 1.41, "difference_as_percent_of_the_gap": -0.4}, "(0/−1)": {"VASP_eV": 1.81, "dft_eV": 1.87, "difference_as_percent_of_the_gap": 1.1}, "(−1/−2)": {"VASP_eV": 4.58, "dft_eV": 4.62, "difference_as_percent_of_the_gap": 0.6}}, "formation_energy_from_the_elements_in_mid_gap": {"VASP_eV": 17.91, "dft_eV": 17.76, "difference_as_percent": -0.8}, "search_by_charge": {"+2": "It found no state more than 0.05 eV lower.", "+1": "It found no state more than 0.05 eV lower.", "0": "It found no state more than 0.05 eV lower.", "−1": "It found no state more than 0.05 eV lower.", "−2": "It found no state more than 0.05 eV lower."}}, "g0w0": {"method": "Our DFT code ran G₀W₀ from r²SCAN, without spin–orbit coupling, on the host's own cell, with a k-mesh of 6×6×6, and on the defect's closed shells, with the supercell's 128 sites and one k-point. A closed shell's quasiparticle gives the level with the atoms held, and our own code corrects that for the cell's size, taking its charge as a point. VASP's energy of the relaxation that follows is added where an electron leaves, and subtracted where one arrives. A level that takes several electrons at once is the mean of its steps. These levels weren't converged in the cell's size or checked against measurements, and a d or f level can depend strongly on the functional from which G₀W₀ starts.", "host's_gap_eV": 5.78, "levels": {"(+2/+1)": {"r²SCAN's_level_as_percent_of_HSE06's_gap": 24, "G₀W₀'s_level_above_its_valence_band_eV": 1.68, "as_percent_of_its_gap": 29, "steps": [{"from_charge": 2, "to_charge": 1, "G₀W₀'s_level_with_the_atoms_held_eV": 4.17, "r²SCAN's_relaxation_energy_eV": 2.12, "doubt": "Relaxed from its copy nearest the initial structure, the final state lies 0.09 eV lower in this supercell, so the relaxation energy is unsure by at least that difference. The guest has a host atom's site at a charge of +1 but not at +2, so this relaxation energy includes that rearrangement.", "change_in_a_larger_supercell_eV": -0.38}]}, "(+1/0)": {"r²SCAN's_level_as_percent_of_HSE06's_gap": 27, "G₀W₀'s_level_above_its_valence_band_eV": 1.45, "as_percent_of_its_gap": 25, "steps": [{"from_charge": 0, "to_charge": 1, "G₀W₀'s_level_with_the_atoms_held_eV": 0.62, "r²SCAN's_relaxation_energy_eV": 0.64, "doubt": "Relaxed from its copy nearest the initial structure, the final state lies 0.21 eV lower in this supercell, so the relaxation energy is unsure by at least that difference.", "change_in_a_larger_supercell_eV": 0.18}]}, "(0/−1)": {"r²SCAN's_level_as_percent_of_HSE06's_gap": 34, "G₀W₀'s_level_above_its_valence_band_eV": 2.13, "as_percent_of_its_gap": 37, "steps": [{"from_charge": 0, "to_charge": -1, "G₀W₀'s_level_with_the_atoms_held_eV": 3.39, "r²SCAN's_relaxation_energy_eV": 1.04, "doubt": "Relaxed from its copy nearest the initial structure, the final state lies 0.06 eV higher in this supercell, so the relaxation energy is unsure by at least that difference.", "change_in_a_larger_supercell_eV": -0.22}]}}}}, "HSE06": {"method": {"name": "HSE06 supercell at one k-point, with the atoms relaxed from where r²SCAN left them after a search in PBEsol, and from the structures that were supplied afterwards, and corrected for its size, with r²SCAN's changes of energy in a larger supercell of 280 atoms", "program": "Our DFT code, after the semilocal runs in VASP 6.6.1, with our own scripts for the search, the relaxations and the size correction", "known_error": "As it's run here, against 9 measured levels of interstitials (all in Si or Ge), this method was 0.13 eV off on average, or 12% of the gap (28% at worst), where guessing mid-gap is 26% off. Any that it didn't find in the gap (2) count as at its edge. That missed our pass mark, since it lacked over a fifth of the levels. It gave no value for 1 more. The tests of the method as it's run here weren't blind: the calculation, and our rules for which values count, were refined after results on those cases had been seen, though nothing was fitted to them."}, "values": {"host_band_gap_eV": 5.3, "stable_charges": [2, 0, -1, -2], "transition_levels": [{"charges": "+2/0", "above_valence_band_eV": 1.46, "below_conduction_band_eV": 3.83}, {"charges": "0/-1", "above_valence_band_eV": 1.73, "below_conduction_band_eV": 3.57}, {"charges": "-1/-2", "above_valence_band_eV": 4.49, "below_conduction_band_eV": 0.81}]}}, "DD-RSH-CAM": {"method": {"name": "DD-RSH-CAM supercell at one k-point, with the atoms relaxed from where r²SCAN left them after a search in PBEsol, and from the structures that were supplied afterwards, and corrected for its size, with r²SCAN's changes of energy in a larger supercell of 280 atoms", "program": "Our DFT code, after the semilocal runs in VASP 6.6.1, with our own scripts for the search, the relaxations and the size correction", "known_error": "As it's run here, against 9 measured levels of interstitials (all in Si or Ge), this method was 0.23 eV off on average, or 20% of the gap (54% at worst), and mostly too high, where guessing mid-gap is 26% off. Any that it didn't find in the gap (2) count as at its edge. That missed our pass mark, since it lacked over a fifth of the levels. It gave no value for 1 more. The tests of the method as it's run here weren't blind: the calculation, and our rules for which values count, were refined after results on those cases had been seen, though nothing was fitted to them."}, "values": {"host_band_gap_eV": 5.56, "stable_charges": [2, 0, -1, -2], "further_charges_may_be_stable": true, "transition_levels": [{"charges": "+2/0", "above_valence_band_eV": 1.8, "below_conduction_band_eV": 3.76}, {"charges": "0/-1", "above_valence_band_eV": 1.89, "below_conduction_band_eV": 3.66}, {"charges": "-1/-2", "above_valence_band_eV": 4.55, "below_conduction_band_eV": 1.01}]}}}, "agreement": "The functionals r²SCAN, HSE06 and DD-RSH-CAM agree that this defect can turn positive (a donor level) or negative (an acceptor level), but not on its charges: in r²SCAN it is stable at a charge of +2, +1, 0, −1 and −2; in HSE06 and DD-RSH-CAM at +2, 0, −1 and −2. A level counts here however deep it is, and needn't dope the crystal. Further charges may be stable in DD-RSH-CAM. Of the levels that can be compared, (−1/−2) differs most: r²SCAN, HSE06 and DD-RSH-CAM put it 86%, 85% and 82% of the way up their gaps, and differ by 4% of the gap. These results aren't independent: they share the structures that were supplied, the hybrids otherwise start from r²SCAN's structures and spins, or from each other's, and try no other charge, and r²SCAN takes HSE06's band edges.", "formation_energy_from_the_elements_in_mid_gap": {"about": "The guest comes from its element at 0 K, and any atom that it replaces returns to its own, so no compound limits their chemical potentials. The Fermi level is in the middle of HSE06's gap, and each method has its own lowest charge there. The elements have r²SCAN's structures and magnetic orders in each method, but for weak moments and moves worth under 0.05 eV, and any change that r²SCAN found in a larger supercell is added in each, unless the notes on HSE06 say otherwise. Unless it's noted otherwise, the r²SCAN and rev-vdW-DF2 values are VASP's, shifted by our DFT code's difference from it on single points in r²SCAN. The HSE06 value comes from the same code and supercells as its levels, with no dispersion forces. The rev-vdW-DF2 value comes from single points in VASP on r²SCAN's structures and spins, at each charge within 0.5 eV of the lowest in r²SCAN. HSE06's and rev-vdW-DF2's formation energies haven't been checked against measurements.", "r²SCAN": {"program": "VASP, shifted towards our DFT code", "charge": -1, "energy_eV": 17.76}, "HSE06": {"program": "our DFT code", "charge": -1, "energy_eV": 18.04, "by_charge_with_fermi_level_at_valence_band_top_eV": {"+2": 16.04, "0": 18.96, "−1": 20.69, "−2": 25.18}}, "rev-vdW-DF2": {"program": "VASP, shifted towards our DFT code", "charge": -1, "energy_eV": 17.54}, "agreement": {"on_the_sign": "they agree", "spread_eV": 0.5, "spread_as_percent_of_the_mean_size": 3}}, "explaining_quantities": {"about": "These are for the first supercell, and the charges that came out stable, except those whose energy is only an estimate. Each functional relaxes from the last one's structure, and stops once it's predicted to gain under 8 meV more (16 in r²SCAN, after its first step), so distances may be a few hundredths of an Å off its own minimum, or still the last one's. One k-point can split bonds that should be equal, by as much as 6% for a soft centre in a narrow gap, and so a splitting of that size doesn't show a real distortion. A guest's move off its site may be false too. Orbitals are Kohn–Sham ones at the supercell's one k-point, which misses the band edges, and count from that functional's own valence-band top with no correction for the cell's charge, so they aren't transition levels. The nearest atoms needn't all be bonded.", "host_band_edges_on_r²SCAN's_structure_with_the_mean_potentials_aligned": {"r²SCAN": {"valence_band_top_eV": 0.0, "conduction_band_bottom_eV": 4.33}, "HSE06": {"valence_band_top_eV": -0.6, "conduction_band_bottom_eV": 4.7}}, "host_static_permittivity_in_r²SCAN_principal_values": [5.8, 5.8, 5.8], "r²SCAN": {"moments_and_shares": "within VASP's atomic spheres", "by_charge": {"+2": {"no_atom_moved_in_this_functional": true, "nearest_atoms_Å": {"C": [1.74, 1.74, 1.74, 1.75, 1.92, 1.92, 1.93, 1.94, 1.94, 1.94]}, "largest_move_of_a_host_atom_Å": 0.21, "the_cell's_moment_μB": 0, "highest_filled_orbital": {"eV": -0.44, "percent_on_the_guest": 0}, "lowest_empty_orbital": {"eV": 4.02, "percent_on_the_guest": 6}}, "+1": {"nearest_atoms_Å": {"C": [1.81, 1.82, 1.83, 1.84, 2.01]}, "largest_move_of_a_host_atom_Å": 2.22, "the_cell's_moment_μB": 1, "moment_on_the_guest_μB": 0.18, "highest_filled_orbital": {"eV": 0.25, "percent_on_the_guest": 22}, "lowest_empty_orbital": {"eV": 0.9, "percent_on_the_guest": 26}}, "0": {"nearest_atoms_Å": {"C": [1.7, 1.73, 1.78, 1.79, 1.91]}, "largest_move_of_a_host_atom_Å": 1.58, "the_cell's_moment_μB": 0, "highest_filled_orbital": {"eV": 0.43, "percent_on_the_guest": 18}, "lowest_empty_orbital": {"eV": 2.2, "percent_on_the_guest": 8}}, "-1": {"nearest_atoms_Å": {"C": [1.8, 1.8, 1.82, 1.85, 2.0]}, "largest_move_of_a_host_atom_Å": 2.23, "the_cell's_moment_μB": 1, "moment_on_the_guest_μB": 0.0, "highest_filled_orbital": {"eV": 1.33, "percent_on_the_guest": 1}, "lowest_empty_orbital": {"eV": 3.37, "percent_on_the_guest": 21}}, "-2": {"nearest_atoms_Å": {"C": [1.79, 1.79, 1.81, 1.84, 2.21]}, "largest_move_of_a_host_atom_Å": 1.93, "the_cell's_moment_μB": 2, "moment_on_the_guest_μB": 0.09, "highest_filled_orbital": {"eV": 3.14, "percent_on_the_guest": 21}, "lowest_empty_orbital": {"eV": 4.12, "percent_on_the_guest": 1}}}}, "HSE06": {"moments_and_shares": "Hirshfeld's and Voronoi's, in our DFT code", "by_charge": {"+2": {"nearest_atoms_Å": {"C": [1.73, 1.73, 1.74, 1.74, 1.92, 1.92, 1.92, 1.93, 1.94, 1.94]}, "largest_move_of_a_host_atom_Å": 0.2, "the_cell's_moment_μB": 0, "highest_filled_orbital": {"eV": -0.47, "percent_on_the_guest": 0}, "lowest_empty_orbital": {"eV": 5.04, "percent_on_the_guest": 2}}, "0": {"nearest_atoms_Å": {"C": [1.71, 1.74, 1.79, 1.8, 1.92]}, "largest_move_of_a_host_atom_Å": 1.59, "the_cell's_moment_μB": 0, "highest_filled_orbital": {"eV": 0.53, "percent_on_the_guest": 10}, "lowest_empty_orbital": {"eV": 2.98, "percent_on_the_guest": 4}}, "-1": {"nearest_atoms_Å": {"C": [1.8, 1.8, 1.82, 1.85, 2.01]}, "largest_move_of_a_host_atom_Å": 2.23, "the_cell's_moment_μB": 1, "moment_on_the_guest_μB": 0.0, "highest_filled_orbital": {"eV": 1.38, "percent_on_the_guest": 0}, "lowest_empty_orbital": {"eV": 4.29, "percent_on_the_guest": 10}}, "-2": {"nearest_atoms_Å": {"C": [1.8, 1.8, 1.82, 1.85, 2.21]}, "largest_move_of_a_host_atom_Å": 1.93, "the_cell's_moment_μB": 2, "moment_on_the_guest_μB": 0.11, "highest_filled_orbital": {"eV": 3.22, "percent_on_the_guest": 11}, "lowest_empty_orbital": {"eV": 4.91, "percent_on_the_guest": 0}}}}, "DD-RSH-CAM": {"moments_and_shares": "Hirshfeld's and Voronoi's, in our DFT code", "by_charge": {"+2": {"nearest_atoms_Å": {"C": [1.73, 1.73, 1.74, 1.74, 1.92, 1.92, 1.93, 1.93, 1.94, 1.94]}, "largest_move_of_a_host_atom_Å": 0.2, "the_cell's_moment_μB": 0, "highest_filled_orbital": {"eV": -0.49, "percent_on_the_guest": 0}, "lowest_empty_orbital": {"eV": 5.38, "percent_on_the_guest": 2}}, "0": {"nearest_atoms_Å": {"C": [1.72, 1.74, 1.8, 1.8, 1.93]}, "largest_move_of_a_host_atom_Å": 1.59, "the_cell's_moment_μB": 0, "highest_filled_orbital": {"eV": 0.55, "percent_on_the_guest": 9}, "lowest_empty_orbital": {"eV": 3.38, "percent_on_the_guest": 4}}, "-1": {"nearest_atoms_Å": {"C": [1.8, 1.8, 1.84, 1.85, 2.03]}, "largest_move_of_a_host_atom_Å": 2.24, "the_cell's_moment_μB": 1, "moment_on_the_guest_μB": 0.0, "highest_filled_orbital": {"eV": 1.31, "percent_on_the_guest": 1}, "lowest_empty_orbital": {"eV": 4.6, "percent_on_the_guest": 9}}, "-2": {"nearest_atoms_Å": {"C": [1.8, 1.8, 1.82, 1.85, 2.22]}, "largest_move_of_a_host_atom_Å": 1.94, "the_cell's_moment_μB": 2, "moment_on_the_guest_μB": 0.1, "highest_filled_orbital": {"eV": 3.06, "percent_on_the_guest": 9}, "lowest_empty_orbital": {"eV": 5.26, "percent_on_the_guest": 0}}}}}, "structure": {"host": {"relaxed_in": "r²SCAN", "relaxed_by": "our DFT code", "origin_choice": 2, "cell": {"a": 3.56}, "sites": [["C", "8a", 0.125, 0.125, 0.125]], "starting_structure": "a measured one from the Crystallography Open Database"}, "defect_in_r²SCAN": {"supercell_vectors_Å": [[7.119, -7.119, 0.0], [7.119, 0.0, 7.119], [0.0, -7.119, 7.119]], "the_16_nearest_atoms_from_the_guest_by_charge_Å": {"+2": [["C", 0.99, 1.03, -1.0], ["C", -1.03, -1.0, -0.99], ["C", 0.98, -1.0, 1.04], ["C", -1.02, 1.0, 1.01], ["C", 1.92, 0.01, 0.01], ["C", -0.02, 0.01, -1.92], ["C", -0.02, -1.93, 0.02], ["C", -0.01, 1.94, 0.0], ["C", -0.01, 0.0, 1.94], ["C", -1.94, 0.0, 0.01], ["C", 2.69, -0.9, -0.89], ["C", 0.89, -0.89, -2.7], ["C", 0.89, -2.7, -0.89], ["C", 2.69, 0.91, 0.92], ["C", -0.92, 0.91, -2.7], ["C", 0.89, 2.71, 0.92]], "+1": [["C", 1.08, 0.86, -1.18], ["C", -1.32, 0.87, 0.9], ["C", 1.08, -1.2, 0.87], ["C", -0.98, -1.11, -1.09], ["C", 0.51, 1.37, 1.37], ["C", 0.02, 1.63, -1.94], ["C", -1.92, 1.67, -0.18], ["C", 0.02, -1.95, 1.64], ["C", 1.93, 1.65, -0.24], ["C", 1.92, -0.25, 1.66], ["C", -0.69, 1.74, 1.76], ["C", -1.93, -0.2, 1.69], ["C", -1.8, -0.16, -1.93], ["C", -1.8, -1.95, -0.15], ["C", 1.81, -0.16, -1.95], ["C", 1.81, -1.96, -0.15]], "0": [["C", 1.18, -0.25, 1.2], ["C", -0.95, -1.08, -0.95], ["C", 1.13, 1.02, -0.93], ["C", -0.92, 1.02, 1.14], ["C", 0.89, -1.44, 0.89], ["C", -1.73, -0.05, -1.72], ["C", 0.11, 1.79, -1.71], ["C", -1.71, 1.79, 0.11], ["C", 0.05, -1.85, -1.74], ["C", -1.75, -1.85, 0.06], ["C", 1.89, 0.0, -1.72], ["C", -1.72, 0.0, 1.89], ["C", 1.91, 1.83, 0.07], ["C", 0.06, 1.83, 1.92], ["C", 0.0, -1.97, 1.88], ["C", 1.88, -1.97, 0.01]], "-1": [["C", 1.02, 0.87, -1.19], ["C", 1.02, -1.19, 0.87], ["C", -1.35, 0.86, 0.87], ["C", -1.0, -1.09, -1.09], ["C", 0.49, 1.37, 1.37], ["C", 1.9, -0.27, 1.66], ["C", 1.9, 1.66, -0.26], ["C", -0.72, 1.73, 1.73], ["C", 0.0, 1.64, -1.96], ["C", 0.0, -1.96, 1.64], ["C", -1.95, 1.65, -0.19], ["C", -1.95, -0.19, 1.66], ["C", 1.78, -0.14, -1.96], ["C", 1.78, -1.97, -0.14], ["C", -1.82, -0.17, -1.94], ["C", -1.82, -1.94, -0.16]], "-2": [["C", 1.04, 0.91, -1.14], ["C", 1.04, -1.14, 0.91], ["C", -1.33, 0.87, 0.87], ["C", -1.0, -1.1, -1.1], ["C", 0.58, 1.51, 1.51], ["C", -0.69, 1.73, 1.73], ["C", 0.03, 1.68, -1.91], ["C", 0.03, -1.91, 1.68], ["C", 1.91, -0.22, 1.7], ["C", 1.91, 1.7, -0.22], ["C", -1.93, -0.15, 1.68], ["C", -1.94, 1.68, -0.15], ["C", 1.79, -0.1, -1.92], ["C", 1.79, -1.92, -0.1], ["C", -1.8, -0.14, -1.91], ["C", -1.81, -1.91, -0.14]]}}}, "notes": {"on all the methods": ["Charges from +2 to −4 were calculated, in a supercell of 128 atoms whose images lie 10.1 Å apart. There, at one mean-value k-point, away from Γ, VASP relaxed 177 defect structures with PBEsol, and then, with r²SCAN, the best at each charge that the defect held. A relaxation stops, often at its first step in the second functional, once it is predicted to gain under 4 meV more in the first or 8 meV in the second (16 after its first step), and that gain is counted. One that runs out of steps may have up to 50 meV left. The size correction (after Kumagai and Oba) uses a static permittivity of 5.8. Of the structures in PBEsol, 124 began from random places, at charges of +2, +1, 0, −1, −2 and −3, and eight of these came to no usable end. An earlier best structure at each such charge was also relaxed further in PBEsol, towards a tolerance of 0.2 meV. Where PBEsol left other forms near the best there, the lowest few were relaxed in r²SCAN too. Last, six in PBEsol began from the best structure of a nearby charge. That stage, with its finds carried to nearby charges, lowered the first supercell's own state by 2.21 eV at 0, 3.05 eV at −1, 3.41 eV at −2, 2.78 eV at −3 and 1.74 eV at −4. After all that, three more structures were supplied, since other runs of ours suggested a lower state or a further stable charge. At +1, −1 and −2 there were three that we had reached by relaxations, at this charge or others, from a structure that a separate search of ours by DFT had found for the same defect in another supercell. Each was relaxed in r²SCAN in the first supercell and, if it was sound there, in the larger one, which decides. That lowered r²SCAN's own state by 0.38 eV at +1, 1.00 eV at −1 and 1.43 eV at −2. Each form that we had reached so was also tried in PBEsol at any nearby charge where it seemed promising, and only the best were supplied.", "But for what was supplied, only its likeliest places and some random ones were calculated, so a lower one may have been missed.", "A guest that takes a host atom's site, and leaves that atom between the others, can count as this defect too, but the search often misses such forms. The values aren't compared with those of the two as separate defects, which may cost less.", "At a charge of +1, −1 and −2 the larger supercell changed the energy by far more than is usual, so the two cells may have relaxed to different structures, and the energies and levels there are less sure.", "Only the nearest neighbours are listed, so longer bonds may be left out.", "Every value leaves out spin–orbit coupling, which in r²SCAN hardly changes the host's gap.", "The host was relaxed with its symmetry kept. On a coarser k-mesh that both codes took, VASP's gap with the supercell's PAW files differs from our DFT code's in HSE06 by −0.018 eV (−0.3%), and in DD-RSH-CAM by −0.009 eV (−0.2%).", "DD-RSH-CAM's share of exact exchange comes from the electronic permittivity in r²SCAN, and wasn't made self-consistent. Fitted to the screening in the random-phase approximation on r²SCAN's bands, its inverse range is 1.68 Å⁻¹.", "The search can still miss a lower structure. In 91 settled defects of a random sample, twelve further random starting structures at each charge that they held lowered the least energy at some Fermi level by over 0.1 eV in 11, in r²SCAN's first supercell. The median of those falls was 0.4 eV (17% of the gap), and the largest 1.9 eV. Counting unstable charges too, 27 of 424 states fell by over 0.1 eV. This record's search had one more round than was tested there, and how often that still misses a structure wasn't measured.", "To scale any error here, 0.1 eV is 1.9% of this crystal's gap in HSE06. The tests and other runs of ours that the methods' notes cite mostly used earlier builds of the programs."], "on r²SCAN": ["Aligned by the mean electrostatic potential, HSE06's valence-band top lies 0.60 eV below r²SCAN's, and its conduction-band bottom 0.38 eV above r²SCAN's, whose gap is 4.33 eV with the supercell's settings. Unless it is said below, a deep level stays put while those edges move, so its depth changes by that edge's shift.", "With r²SCAN, VASP also relaxed the states that are stable or nearly so in a larger supercell, of 280 atoms whose images lie 12.8 Å apart, and corrected them likewise. That changed their energies by −0.17 eV at +2, −0.55 eV at +1, −0.37 eV at 0, −0.59 eV at −1 and −0.82 eV at −2. The results include those changes, while the structures and the relaxation that follows a capture are the first cell's. Any other charge takes the change of the nearest one that was repeated. Counting from the valence-band top, the first cell alone gave (+2/0) at 1.45 eV; (0/−1) at 2.03 eV; (−1/−2) at 4.81 eV. A still larger cell might move (+2/+1), (+1/0), (0/−1), (−1/−2) and the formation energy by up to as much again, either way.", "At a charge of +2, it has 10 C at 1.74 to 1.94 Å. At a charge of +1, with one unpaired electron and 63% of the atoms' spin on two C and one Zn, it has 5 C at 1.81 to 2.01 Å, and one C atom has moved 2.2 Å away from it. At a charge of 0, it has 5 C at 1.70 to 1.91 Å, and one C atom has moved 1.6 Å away from it. At a charge of −1, with one unpaired electron and 59% of the atoms' spin on one C, it has 5 C at 1.80 to 2.00 Å, and one C atom has moved 2.2 Å away from it. At a charge of −2, with two unpaired electrons and 54% of the atoms' spin on two C, it has 4 C at 1.79 to 1.84 Å, and one C atom has moved 1.9 Å away from it.", "At a charge of 0 the defect can capture an electron from the conduction-band bottom, which frees 3.49 eV. Its luminescence isn't settled, since in one parabola the forces would account for under half of the relaxation within the cell (as where a bond forms or breaks, or more rarely where one k-point sets the two states' unlike orientations apart in energy). The atoms then move, by 5.9 amu^½ Å in mass-weighted distance. Any error in HSE06's gap passes into these energies. The two charges' structures weren't found in matching places and orientations, and copies that are alike in the crystal can differ in energy in this supercell at its one k-point. So the final state was relaxed again from its copy nearest the initial structure, and ended 0.06 eV higher.", "These numbers aren't settled, and are only for information. With the Fermi level at the valence-band top, the formation energy came out at 33.27 eV at a charge of −3.", "With the Fermi level at the valence-band top, the formation energy is 41.47 eV at a charge of −4. By these runs that charge is never stable, and in a larger cell the defect may not keep it.", "The size correction reaches 1.7 eV in the first supercell, so the energy at a charge of +2 is less sure. The charge +1 is stable by only 0.08 eV, which is within this method's error, so it may not be stable at all. HSE06 often makes so wide a gap too narrow, by a few tenths of an eV or, in the widest, by over 2 eV, so levels may lie further from one edge or both than is given, and one just inside the true gap may be missed. The edges' error also passes into the formation energies of charged states, and of those with a shallow or localised carrier.", "The chemical potentials rest on energies at 0 K in r²SCAN, by our DFT code, of the elements, the host and any competing phases, each relaxed within its symmetry and searched for lower magnetic states in small cells. Those phases were picked from lists of known and predicted crystals by earlier calculations and learned potentials' estimates, so one may have been missed. Unmeasured cells that seem to be only the host with a little of the guest weren't counted.", "At a charge of +1, 0, −1 and −2 it has in effect taken one C's site in the first supercell, so the atom without a site is the host's."], "on HSE06": ["Our DFT code then relaxed the perfect cell and ten of the defect's structures in HSE06, on the same lattice. The perfect cell's atoms hardly moved. The valence-band top is the perfect cell's highest level, moved by HSE06's step from its k-point to the true top, and the gap of 5.3 eV is HSE06's by our DFT code.", "At each structure's end our DFT code searched for a lower electronic state, with the net spin free. The atoms were held in that search, so it can miss a state that is lower only once they have moved. For the states that count it found none more than 0.03 eV lower.", "Last, this hybrid relaxed the defect straight from each supplied structure. At −1 and −2 that gave the state that counts, whose gain on relaxing is from there. At +1 that gave no clearly lower state that is counted.", "With r²SCAN, VASP also relaxed the states that are stable or nearly so in a larger supercell, of 280 atoms whose images lie 12.8 Å apart, and corrected them likewise. That changed their energies by −0.17 eV at +2, −0.55 eV at +1, −0.37 eV at 0, −0.59 eV at −1 and −0.82 eV at −2. HSE06 wasn't run in that cell, and its energies at those charges are given the same changes. A still larger cell might move a level by up to as much again, either way. Any other charge takes the change of the nearest one that was repeated. But the hybrid's state takes −0.33 eV at +1 instead, which is r²SCAN's change for another of its structures or spins.", "As the Fermi level rises through the gap, the defect's charge goes from +2 to 0, then −1, then −2. (+2/0) lies 1.46 eV above the valence-band top and 3.83 eV below the conduction-band bottom. It takes more than one electron at once (negative U), and there the charge +1 lies 0.18 eV higher. (0/−1) lies 1.73 eV above the valence-band top and 3.57 eV below the conduction-band bottom. (−1/−2) lies 4.49 eV above the valence-band top and 0.81 eV below the conduction-band bottom.", "Counting from the valence-band top, the study from r²SCAN's energies, in the same gap, has (+2/+1) at 1.28 eV; (+1/0) at 1.43 eV; (0/−1) at 1.81 eV; (−1/−2) at 4.58 eV.", "At a charge of +2, it has 10 C at 1.73 to 1.94 Å. At a charge of 0, it has 5 C at 1.71 to 1.92 Å, and one C atom has moved 1.6 Å away from it. At a charge of −1, with one unpaired electron and 45% of the atoms' spin on one C, it has 5 C at 1.80 to 2.01 Å, and one C atom has moved 2.2 Å away from it. At a charge of −2, with two unpaired electrons and 44% of the atoms' spin on two C, it has 4 C at 1.80 to 1.85 Å, and one C atom has moved 1.9 Å away from it.", "The defect's own relaxation in HSE06 gained 0.01 eV at +2, 0.01 eV at +1, 0.01 eV at 0, 0.02 eV at −1, 0.01 eV at −2, 0.02 eV at −3 and 0.02 eV at −4.", "At a charge of 0 the defect can capture an electron from the conduction-band bottom, which frees 3.57 eV. Its luminescence isn't settled, since in one parabola the forces would account for under half of the relaxation within the cell (as where a bond forms or breaks, or more rarely where one k-point sets the two states' unlike orientations apart in energy). The atoms then move, by 5.9 amu^½ Å in mass-weighted distance. Any error in HSE06's gap passes into these energies. The two charges' structures weren't found in matching places and orientations, and copies that are alike in the crystal can differ in energy in this supercell at its one k-point. So the final state was relaxed again from its copy nearest the initial structure, and ended 0.06 eV higher.", "HSE06 often makes so wide a gap too narrow, by a few tenths of an eV or, in the widest, by over 2 eV, so levels may lie further from one edge or both than is given, and one just inside the true gap may be missed.", "At a charge of 0, −1 and −2 it has in effect taken one C's site in the first supercell, so the atom without a site is the host's."], "on DD-RSH-CAM": ["Our DFT code then relaxed the perfect cell and ten of the defect's structures in DD-RSH-CAM, on the same lattice. The perfect cell's atoms hardly moved. The valence-band top is the perfect cell's highest level, moved by DD-RSH-CAM's step from its k-point to the true top, and the gap of 5.6 eV is DD-RSH-CAM's by our DFT code. DD-RSH-CAM's share of exact exchange falls from 100% at short range to 17% at long range, which is the inverse of the crystal's electronic permittivity, and is half way between at 0.3 Å.", "At each structure's end our DFT code searched for a lower electronic state, with the net spin free. The atoms were held in that search, so it can miss a state that is lower only once they have moved. For the states that count it found none more than 0.03 eV lower.", "Last, this hybrid relaxed the defect straight from each supplied structure. At −1 and −2 that gave the state that counts, whose gain on relaxing is from there. At +1 that gave no clearly lower state that is counted.", "With r²SCAN, VASP also relaxed the states that are stable or nearly so in a larger supercell, of 280 atoms whose images lie 12.8 Å apart, and corrected them likewise. That changed their energies by −0.17 eV at +2, −0.55 eV at +1, −0.37 eV at 0, −0.59 eV at −1 and −0.82 eV at −2. DD-RSH-CAM wasn't run in that cell, and its energies at those charges are given the same changes. A still larger cell might move a level by up to as much again, either way. Any other charge takes the change of the nearest one that was repeated. But the hybrid's state takes −0.33 eV at +1 instead, which is r²SCAN's change for another of its structures or spins.", "As the Fermi level rises through the gap, the defect's charge goes from +2 to 0, then −1, then −2. (+2/0) lies 1.80 eV above the valence-band top and 3.76 eV below the conduction-band bottom. It takes more than one electron at once, but there the charge +1 lies 0.07 eV higher, so near that a negative U isn't shown. (0/−1) lies 1.89 eV above the valence-band top and 3.66 eV below the conduction-band bottom. (−1/−2) lies 4.55 eV above the valence-band top and 1.01 eV below the conduction-band bottom.", "Counting from the valence-band top, the study from r²SCAN's energies, in HSE06's gap of 5.3 eV, has (+2/+1) at 1.28 eV; (+1/0) at 1.43 eV; (0/−1) at 1.81 eV; (−1/−2) at 4.58 eV. That puts (+2/+1) 4.02 eV, (+1/0) 3.87 eV, (0/−1) 3.49 eV and (−1/−2) 0.72 eV below HSE06's conduction-band bottom.", "At a charge of +2, it has 10 C at 1.73 to 1.94 Å. At a charge of 0, it has 5 C at 1.72 to 1.93 Å, and one C atom has moved 1.6 Å away from it. At a charge of −1, with one unpaired electron and 45% of the atoms' spin on one C, it has 5 C at 1.80 to 2.03 Å, and one C atom has moved 2.2 Å away from it. At a charge of −2, with two unpaired electrons and 45% of the atoms' spin on two C, it has 4 C at 1.80 to 1.85 Å, and one C atom has moved 1.9 Å away from it.", "The defect's own relaxation in DD-RSH-CAM gained 0.01 eV at +2, 0.01 eV at +1, 0.03 eV at 0, 0.04 eV at −1, 0.01 eV at −2, 0.03 eV at −3 and 0.04 eV at −4.", "At a charge of 0 the defect can capture an electron from the conduction-band bottom, which frees 3.66 eV. Its luminescence isn't settled, since in one parabola the forces would account for under half of the relaxation within the cell (as where a bond forms or breaks, or more rarely where one k-point sets the two states' unlike orientations apart in energy). The atoms then move, by 5.9 amu^½ Å in mass-weighted distance. Any error in DD-RSH-CAM's gap passes into these energies. The two charges' structures weren't found in matching places and orientations, and copies that are alike in the crystal can differ in energy in this supercell at its one k-point. So the final state was relaxed again from its copy nearest the initial structure, and ended 0.08 eV higher.", "At a charge of 0, −1 and −2 it has in effect taken one C's site in the first supercell, so the atom without a site is the host's."]}, "run_times": ["HSE06 single point, with a search for lower states, in our DFT code (128 atoms): 14 s on one H200.", "HSE06 relaxation, with a search for lower states, in our DFT code (128 atoms): 9 s on one H200.", "HSE06 band edges of the host in our DFT code (2 atoms): 4 s on 16 vCPUs (AMD EPYC).", "HSE06 relaxation, with a search for lower states, in our DFT code, 7 runs (129 atoms): 246 to 683 s each on 8 vCPUs (AMD EPYC, Intel Xeon).", "DD-RSH-CAM single point, with a search for lower states, in our DFT code (128 atoms): 24 s on one H200.", "DD-RSH-CAM relaxation, with a search for lower states, in our DFT code (128 atoms): 19 s on one H200.", "DD-RSH-CAM band edges of the host in our DFT code (2 atoms): 6 s on 16 vCPUs (AMD EPYC).", "DD-RSH-CAM relaxation, with a search for lower states, in our DFT code, 7 runs (129 atoms): 373 to 1,432 s each on 8 vCPUs (AMD EPYC, Intel Xeon).", "HSE06 relaxation, with a search for lower states, in our DFT code, 4 runs (129 atoms): 15 to 22 s each on one H100.", "HSE06 single point, with a search for lower states, in our DFT code (129 atoms): 13 s on one H100.", "DD-RSH-CAM relaxation, with a search for lower states, in our DFT code, 4 runs (129 atoms): 20 to 28 s each on one H100.", "DD-RSH-CAM single point, with a search for lower states, in our DFT code (129 atoms): 17 s on one H100.", "HSE06 single point of a reference in our DFT code (2 atoms): 23 s on 8 vCPUs (AMD EPYC).", "r²SCAN single point, with a search for lower states, in our DFT code, 6 runs (128 to 129 atoms): 59 to 136 s each on 8 vCPUs (AMD EPYC 9755, Intel Xeon).", "r²SCAN single point of a reference in our DFT code (2 atoms): 4 s on 8 vCPUs (AMD EPYC).", "G₀W₀ of the host in our DFT code (2 atoms): 8 s on 16 vCPUs (AMD EPYC).", "G₀W₀ of a doped supercell in our DFT code, 2 runs (129 atoms): 126 to 174 s each on 16 vCPUs (Intel Xeon)."]}